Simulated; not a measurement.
{"formula": "Pd4PtAgAu2", "space_group": "P4/mmm", "property": "electric field gradients and quadrupole couplings", "method": {"name": "r²SCAN", "program": "dft", "known_error": "In our tests on 74 crystals, none a known magnet or with a U, 83 quadrupole couplings lay typically 10% from the measured ones, but small ones can be far off, and in four salts with nearly degenerate d orbitals Fe's Mössbauer splittings were mostly 1.6 to 3 times too large."}, "notes": ["Spin–orbit coupling is left out, which can move the gradients at and beside Pt and Au. In our tests it moved some heavy elements' by next to nothing, and Bi's in Bi₂Se₃ by over half.", "The gradients are those of the magnetic state, whose order, uneven filling of the orbitals or slight distortion can give a site a gradient or an asymmetry that the structure's symmetry forbids. An NQR line leaves out the hyperfine field of that order, which would split it."], "caution": "Some of these results are doubtful; see the notes after them.", "structure": {"cell": {"a": 4, "c": 7.918}, "sites": [["Pd", "4i", 0, 0.5, 0.2464], ["Pt", "1a", 0, 0, 0], ["Ag", "1d", 0.5, 0.5, 0.5], ["Au", "1b", 0, 0, 0.5], ["Au", "1c", 0.5, 0.5, 0]], "relaxed_in": "r²SCAN", "starting_structure": "a calculated one from the Alexandria database"}, "values": {"sites": null}, "ground_state": {"method": "r²SCAN", "program": "dft", "energy_above_hull_meV_per_atom": 28, "magnetic_order": "antiferromagnetic", "kind_of_order_is_decided_in_this_method": false}, "notes_on_the_results": {"notes": ["The gradients are for atoms at rest. Vzz is the tensor's principal value of largest size, in 10²¹ V/m², and η its asymmetry. C_Q is the size of eQVzz/h, for ¹⁹⁷Au, which has spin 3/2 and Q = +547 mb (Stone, IAEA, INDC(NDS)-0833, 2021). A site's number counts its element's sites in the structure's order. None is given as a value, since a gradient at Au didn't settle.", "At Au1, Vzz = −3.11 along c and η = 0, so ¹⁹⁷Au has C_Q = 41.2 MHz and its NQR line at 20.6 MHz. A coarser mesh of k-points changes it by 12%.", "The gradient at Au2 didn't settle, since its Vzz of about +1.30 changes by 0.37 on a coarser mesh of k-points.", "By Löwdin's projections, Au1's d orbitals hold 9.74 electrons, and dxy + dx²−y² − (dxz + dyz)/2 − dz² is +0.01, with z along the axis of Vzz. These counts move charge from anions to cations, so they compare only between sites with like neighbours, and to about 0.03 electron. A positive imbalance makes Vzz more positive, but uneven p orbitals, which aren't counted, often outweigh it.", "Vzz at other sites: Pd +1.83, Pt +6.59, Ag −0.28. Vzz at Ag is unsure, since it changes much with the k-points.", "At another element's site that isn't called unsure, a coarser mesh of k-points may change the gradient by up to a quarter, or by 0.04 × 10²¹ V/m² where it is small.", "The remaining notes are on the crystal's structure and ground state.", "The magnetic order is undecided, since the lowest states are too close to rank with confidence. DFT often gives a metal weak moments that the real one lacks, so this one's may not be real.", "Spin–orbit coupling takes the ground state's density of states at the Fermi level from 0.82 to 1.00 per eV per atom. So large a change may come from a sharp peak, and is then unreliable.", "The moments vanish in a run with spin–orbit coupling, so the magnetic order that is given may exist only without it."]}, "run_times": {"this_property": ["r²SCAN single point with electric field gradients, 2 runs (16 atoms, spin-polarised, 800 eV cutoff): 73 s (392 k-points) and 84 s (726 k-points) on 16 vCPUs (AMD EPYC).", "r²SCAN single point (16 atoms, 392 k-points, spin-polarised): 43 s on 16 vCPUs (AMD EPYC).", "Together these used 53 vCPU-minutes."]}}